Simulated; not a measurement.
{"formula": "CaGe3Br8", "space_group": "R-3m", "property": "effective masses", "method": {"name": "r²SCAN+rVV10 without spin–orbit coupling or phonons, as the bare bands' conductivity masses, averaged over each edge's carriers at 300 K", "program": "The DFT code and BoltzTraP2 26.3.1", "known_error": "In our tests against HSE06 with spin–orbit coupling, r²SCAN's mean masses were 8% off for the electrons of 12 semiconductors and 13% off for the holes of nine, which were mostly too light."}, "notes": ["A carrier's mass is the harmonic mean over directions.", "The distance to the next band is the least at one k-point, among the states within 0.1 eV of the edge.", "Coordinates of k are in the reciprocal axes of the conventional cell.", "The remaining notes are on the crystal's structure and ground state.", "The gap of a halide in r²SCAN+rVV10 is typically 25 to 35% too narrow, by our tests."], "structure": {"cell": {"a": 8.112, "c": 18.955}, "sites": [["Ca", "3a", 0, 0, 0], ["Ge", "9e", 0.5, 0, 0], ["Br", "6c", 0, 0, 0.2493], ["Br", "18h", 0.1634, 0.8366, 0.5827]], "relaxed_in": "r²SCAN+rVV10", "starting_structure": "a calculated one from the Alexandria database"}, "values": {"electron_mass_mₑ": 0.49, "electron_masses_by_direction_mₑ": {"in the ab plane": 0.35, "along c": 2.5}, "electron_density_of_states_mass_mₑ": 0.63, "effective_density_of_conduction_states_at_300_K_per_cm3": 1.2e+19, "conduction_bottom_at": "zone-boundary point k = (0, 0, 1.5)", "distance_to_the_next_conduction_band_eV": 0.76, "hole_mass_mₑ": 1.2, "hole_masses_by_direction_mₑ": {"in the ab plane": 1.1, "along c": 1.4}, "hole_density_of_states_mass_mₑ": 3.2, "effective_density_of_valence_states_at_300_K_per_cm3": 1.4e+20, "valence_top_at": "zone-boundary point k = (0, 0.5, 1)", "distance_to_the_next_valence_band_eV": 0.01}, "ground_state": {"method": "r²SCAN+rVV10", "program": "dft", "energy_above_hull_meV_per_atom": 14, "magnetic_order": "none"}, "notes_on_the_results": {"notes": ["The remaining notes are on the crystal's structure and ground state.", "The crystal's relaxation began in space group C2/m with 12 atoms in the primitive cell, and ended within 0.03 Å of the higher symmetry of space group R-3m."]}, "run_times": {"this_property": ["r²SCAN+rVV10 single point with band energies, 6 runs (12 atoms, 3×3×3 k-mesh): from 6 s (bands at 45 k-points) to 15 s (bands at 276 k-points) on 16 vCPUs (AMD EPYC), summing to 65 s.", "BoltzTraP2, band interpolation and Boltzmann transport (12 atoms, 4 bands, 810 irreducible k-points): 17 s on 4 vCPUs (Intel Xeon).", "Together these used 18 vCPU-minutes."]}}